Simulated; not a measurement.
{"formula": "Ca2MgGa2", "space_group": "C2/m", "property": "Bader charges", "method": {"name": "r²SCAN, with Bader's analysis of the density", "program": "our DFT code", "known_error": "In our tests on over 100 crystals, our DFT code's and VASP's mean charges of an element differed by 0.01 e in the median, and by about 0.3 e at most, in perchlorates, where our DFT code's match a calculation with all the electrons."}, "notes": ["Sites are numbered by element in the order of the structure's list, and are given only where an element's atoms differ by 0.05 e or more.", "A Bader charge is not an oxidation state: in a salt it's usually smaller, and in an alloy it also counts how the atoms share the space.", "Our own script averages the atoms' charges, and gives any maximum of the density on a bond between two like atoms of a non-metal or metalloid to those atoms.", "Electrons between the atoms, as in an electride, count as an atom's unless the density has a maximum there."], "structure": {"cell": {"a": 11.657, "b": 4.514, "c": 10.967, "beta": 118.7}, "sites": [["Ca", "4i", 0.0094, 0, 0.1819], ["Ca", "4i", 0.1834, 0, 0.6038], ["Mg", "4i", 0.2777, 0, 0.1263], ["Ga", "4i", 0.3757, 0, 0.932], ["Ga", "4i", 0.4839, 0, 0.6092]], "relaxed_in": "r²SCAN", "starting_structure": "a calculated one from the Alexandria database"}, "values": {"mean_charges_e": {"Ca": 1.33, "Mg": 1.27, "Ga": -1.97}, "charges_of_unlike_sites_e": {"Ga1": -2.06, "Ga2": -1.88}, "mean_basin_volumes_Å3": {"Ca": 16.4, "Mg": 10.0, "Ga": 41.9}}, "ground_state": {"method": "r²SCAN", "program": "our DFT code", "energy_above_hull_meV_per_atom": 23, "magnetic_order": "none"}, "run_times": {"this_property": ["Our DFT code, r²SCAN single point with Bader charges (10 atoms, 432 k-points): 18 s on 16 vCPUs (AMD EPYC)."]}}